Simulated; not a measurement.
{"formula": "MnSb2F12", "space_group": "P-1", "property": "surface energy and band edges", "of": {"face": "(0 1 1)", "termination": "F, with F at 0.24 Å and F at 0.79 Å beneath it as cut"}, "method": {"name": "r²SCAN+U+rVV10 (U = 1.7 eV on Mn) on a slab, with HSE06 for the band edges that are marked so", "program": "dft", "known_error": "Magnets with a gap are untested, and on ten faces of other crystals ionisation energies were on average 0.8 eV too low in r²SCAN and 0.4 eV off in HSE06, and up to 1.7 and 1.1 too low. No slab in those tests had a U."}, "notes": ["The slab was started in the crystal's magnetic order, and no other was tried at the face.", "The band edges are the crystal's own, and leave out the face's states in the gap.", "Layers, chains or molecules can stay where the learned potential left them, with forces under the limit, so the outer atoms' moves are unsure.", "The moments are sizes, for each element's outermost atoms, however deep those lie. Each is within a sphere whose radius is about 0.4 of its atom's shortest bond, so a change in that bond at the face changes the value by that alone.", "The cut breaks 4.7 Sb–F (1.94 Å) bonds per nm², for the two new faces together.", "With a U, the d or f electrons at a face may have several states, and no other was sought.", "The slab is bare and stoichiometric. A learned potential (PET-OMat) chose its cut and starting positions, from which r²SCAN+U+rVV10 relaxed it, with its middle held. A reconstruction may have been missed.", "The values leave out spin–orbit coupling.", "The remaining notes are on the crystal's structure and ground state.", "In our tests on five chlorides and bromides, the gap in r²SCAN with a U was up to 1.5 eV too narrow. We have tested no fluoride, whose gap may be several eV too narrow.", "r²SCAN+U+rVV10 can choose the wrong magnetic order, or give one to a crystal that really has none."], "caution": "Some of these results are doubtful; see the notes after them.", "structure": {"cell": {"a": 4.988, "b": 5.497, "c": 8.547, "alpha": 74.42, "beta": 89.86, "gamma": 63.13}, "sites": [["Mn", "1a", 0, 0, 0], ["Sb", "2i", 0.2569, 0.5153, 0.7292], ["F", "2i", 0.0337, 0.2583, 0.4536], ["F", "2i", -0.0037, 0.7292, 0.8657], ["F", "2i", 0.0651, 0.2728, 0.7939], ["F", "2i", 0.4473, 0.7432, 0.7125], ["F", "2i", 0.4737, 0.7334, 0.0646], ["F", "2i", 0.4651, 0.7369, 0.3706]], "relaxed_in": "r²SCAN+U+rVV10 (U = 1.7 eV on Mn)", "starting_structure": "a measured one from the Crystallography Open Database", "slab": {"atoms": 150, "thickness_A": 23.6, "surface_cell": {"a": 4.99, "b": 16.97, "gamma": 90.2}}}, "values": {"surface_energy_J_per_m2": 0.31, "ionisation_energy_eV": 9.39, "electron_affinity_eV": 5.89, "ionisation_energy_hse06_eV": 10.21, "electron_affinity_hse06_eV": 5.58, "gap_at_face_eV": 3.33, "filled_surface_states_above_valence_top_eV": 0.17, "tensile_surface_stress_averaged_over_directions_N_per_m": 0.0, "outer_atoms_move_out_from_slab_middle_A": {"F": 1.41}, "moment_within_spheres_of_topmost_atoms_μB": {"Mn": 4.24}, "their_moment_within_spheres_in_the_crystal_μB": {"Mn": 4.28}}, "ground_state": {"method": "r²SCAN+U+rVV10", "program": "dft", "energy_above_hull_meV_per_atom": 0, "magnetic_order": "antiferromagnetic"}, "notes_on_the_results": {"notes": ["Relaxing forms new Sb–F bonds of 1.96 Å in place of severed ones.", "It moves F atoms by up to 2.7 Å, so the values are of a face that has rearranged, and may no longer end as it was cut.", "Another cut of this face gives 0.32 J/m².", "The remaining notes are on the crystal's structure and ground state.", "Its volume ends 7% smaller than in the measured structure from which it began. The calculation leaves out thermal and zero-point expansion."]}, "run_times": {"this_property": ["The learned potential PET-OMat, first guess at the structure, which DFT may not use (30 atoms): 9 s on 4 vCPUs (Intel Xeon).", "The learned potential PET-OMat, screening and relaxations of candidate slabs, 4 runs: from 2.3 min (at most 96 atoms, 1 face) to 8.2 min (at most 96 atoms, 11 faces) on 16 vCPUs, summing to 20 min.", "r²SCAN+U+rVV10 relaxation in a fixed cell, 8 runs (spin-polarised, cell with vacuum): from 31 s (60 atoms, 8 k-points, 4 steps) to 5.8 min (150 atoms, 4 k-points, 10 steps) on 16 vCPUs (AMD EPYC), summing to 20 min.", "r²SCAN+U+rVV10 single point, 15 runs (spin-polarised): from 14 s (30 atoms, 45 k-points) to 2.7 min (150 atoms, 10 k-points, cell with vacuum) on 16 vCPUs (AMD EPYC), summing to 17 min.", "r²SCAN+U+rVV10 single point with band energies, 6 runs (spin-polarised): from 10 s (30 atoms, 24 k-points, bands at 1 k-point) to 8.9 min (150 atoms, 10 k-points, bands at 22 k-points, cell with vacuum) on 16 vCPUs (AMD EPYC), summing to 24 min.", "HSE06 single point with band energies (30 atoms, 18 k-points, bands at 4 k-points, spin-polarised): 89 s on 16 vCPUs (AMD EPYC).", "HSE06 single point, 2 runs (60 atoms, 6 k-points, spin-polarised, cell with vacuum): 48 to 57 min each on 16 vCPUs (AMD EPYC).", "HSE06 single point, 2 runs (90 atoms, 3 k-points, spin-polarised, cell with vacuum): 49 to 82 min each on 32 vCPUs.", "Together these used 120 vCPU-hours.", "These runs were for 4 cuts of its faces together."]}}